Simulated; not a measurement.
{"formula": "TbIr3B2", "space_group": "P6/mmm", "property": "Seebeck coefficient against doping and temperature", "of": {"carriers": "electrons"}, "method": {"name": "Boltzmann equation at a constant relaxation time, on r²SCAN's bands with spin–orbit coupling", "program": "VASP 6.6.1 and BoltzTraP2 26.3.1", "known_error": "In our tests on six undoped semimetals at 300 K, it had the wrong sign in four, and missed the measured coefficients by 9 to 177 μV/K. In later tests with our DFT code on ScAs and WSi₂, whose bands overlap by over 1 eV, it had the right signs, and missed their small coefficients by up to 7 μV/K. Our only test on a doped crystal whose bands overlap by over 0.1 eV in r²SCAN was Cu₃SbSe₄, which is really a semiconductor, and there it missed measured coefficients by up to 340 μV/K."}, "notes": ["The bands are VASP's, with its own PAW files, since our DFT code can't give spin–orbit coupling with the PAW files that we made to hold 4f in the core. So their gap without the coupling can differ from the ground state's.", "Each mass is that of one parabolic band with as many electrons and the same conductivity or Seebeck coefficient. Those are of the electrons alone, and count the undoped crystal's own among them.", "The values without an axis are for grains of all orientations side by side.", "While one sign of carrier conducts, the coefficient depends on how the relaxation time changes with energy, and not on its length. The second set of values has scattering in proportion to the density of states, which in doped crystals missed measurements by more, nearly always falling short, and sometimes had the wrong sign. Among undoped semimetals it had the measured sign in CoSi, NbP, NbAs, TaAs and ScAs, but on r²SCAN's bands not in Fe₂VAl.", "Doping only moves the Fermi level in the static crystal's bands, which is crude at 10²¹ per cm³. Phonon drag and polarons are left out, and whether the crystal can be so doped or so heated isn't calculated.", "The remaining notes are on the crystal's structure and ground state.", "Tb is calculated as trivalent, with its 4f electrons held in the core, so their moment and levels are left out. Its PAW file is pslibrary's, regenerated with an added f projector that was set by agreement with VASP.", "The ground state's values with spin–orbit coupling are our DFT code's without it, plus the changes that VASP finds in r²SCAN, since our DFT code can't add it with our PAW files that hold 4f electrons in the core."], "caution": "Some of these results are doubtful; see the notes after them.", "values": {"net_doping_per_cm3": [1e+18, 1e+19, 1e+20, 1e+21], "seebeck_coefficient_microvolt_per_K": {"300 K": [-11, -11, -11, -13], "600 K": [-21, -21, -21, -21], "900 K": [-28, -28, -28, -28]}, "seebeck_coefficient_with_scattering_by_density_of_states_microvolt_per_K": {"300 K": [-8, -8, -8, -4], "600 K": [-15, -15, -15, -16], "900 K": [-21, -21, -21, -21]}, "seebeck_coefficient_by_axis_microvolt_per_K": {"a": {"300 K": [-1, -1, -1, 0], "600 K": [-6, -6, -6, -5], "900 K": [-14, -14, -14, -12]}, "c": {"300 K": [-16, -16, -17, -21], "600 K": [-29, -29, -29, -29], "900 K": [-36, -36, -36, -35]}}, "conductivity_over_relaxation_time_1e18_per_ohm_m_s": {"300 K": [350, 350, 360, 380], "600 K": [360, 360, 360, 380], "900 K": [360, 360, 360, 380]}, "conductivity_over_relaxation_time_by_axis_1e18_per_ohm_m_s": {"a": {"300 K": [200, 200, 200, 200], "600 K": [190, 190, 190, 190], "900 K": [190, 190, 190, 190]}, "c": {"300 K": [670, 670, 680, 750], "600 K": [700, 700, 700, 760], "900 K": [710, 710, 720, 760]}}, "undoped_seebeck_coefficient_microvolt_per_K": {"300 K": -11, "600 K": -21, "900 K": -28}, "undoped_seebeck_coefficient_with_scattering_by_density_of_states_microvolt_per_K": {"300 K": -9, "600 K": -15, "900 K": -21}, "undoped_seebeck_coefficient_by_axis_microvolt_per_K": {"a": {"300 K": -1, "600 K": -6, "900 K": -14}, "c": {"300 K": -16, "600 K": -29, "900 K": -36}}, "undoped_conductivity_over_relaxation_time_1e18_per_ohm_m_s": {"300 K": 350, "600 K": 360, "900 K": 360}, "undoped_conductivity_over_relaxation_time_by_axis_1e18_per_ohm_m_s": {"a": {"300 K": 200, "600 K": 190, "900 K": 190}, "c": {"300 K": 670, "600 K": 700, "900 K": 710}}, "undoped_carriers_of_each_sign_per_cm3": {"300 K": 2.5e+21, "600 K": 2.7e+21, "900 K": 2.8e+21}, "fermi_level_above_the_conduction_band_bottom_eV": {"300 K": [0.72, 0.72, 0.72, 0.76], "600 K": [0.72, 0.72, 0.72, 0.76], "900 K": [0.71, 0.71, 0.72, 0.76]}, "conductivity_mass_in_electron_masses": {"300 K": [0.44, 0.44, 0.44, 0.44], "600 K": [0.44, 0.44, 0.44, 0.44], "900 K": [0.45, 0.45, 0.45, 0.46]}, "seebeck_mass_in_electron_masses": {"300 K": [2.3, 2.3, 2.3, 2.6], "600 K": [2.2, 2.2, 2.2, 2.2], "900 K": [2.0, 2.0, 2.0, 2.0]}, "highest_power_factor_over_relaxation_time_1e10_W_per_m_K2_s": {"300 K": 6.8, "600 K": 17, "900 K": 29}, "doping_at_that_power_factor_per_cm3": {"300 K": 1e+21, "600 K": 1e+21, "900 K": 4e+20}, "seebeck_coefficient_at_that_power_factor_microvolt_per_K": {"300 K": -13, "600 K": -21, "900 K": -28}, "overlap_of_these_bands_eV": 1.42}, "structure": {"cell": {"a": 5.448, "c": 3.121}, "sites": [["Tb", "1a", 0, 0, 0], ["Ir", "3g", 0.5, 0, 0.5], ["B", "2c", "1/3", "2/3", 0]], "relaxed_in": "r²SCAN", "starting_structure": "a calculated one from the Materials Project"}, "ground_state": {"method": "r²SCAN", "program": "our DFT code", "energy_above_hull_meV_per_atom": 8, "magnetic_order_without_4f_moments": "none"}, "notes_on_the_results": {"notes": ["The undoped crystal's own electrons and holes change the coefficient by 10 μV/K or more up to 10²¹ per cm³ at 300 K, up to 10²¹ at 600 K and up to 10²¹ at 900 K, and the second set's often at heavier doping and lower temperature too. Those values hang on the overlap, and on giving electrons and holes the same relaxation time. r²SCAN can close a real gap. In our DFT code and without spin–orbit coupling, HSE06 gives these bands no gap.", "The bands have an overlap of 1.42 eV, against an overlap of 1.34 eV without spin–orbit coupling. A narrow gap or an overlap can change much with the method, and these results with it. The 4f electrons of Tb are held in the core. That leaves out their moments, which would scatter the carriers, and their levels, which may lie in the gap and trap them.", "Within 0.3 eV of their bottom, the conduction bands have minima at a point near k = (0, 0, 0.48) (2 valleys). Here k is in the reciprocal axes of the conventional cell. Valleys with a barrier of under 15 meV between them count as one.", "BoltzTraP2 interpolated the bands from 793 k-points that symmetry leaves distinct, and misses further points in and around the overlap by about 6 meV.", "If the real crystal has a gap, even HSE06 may leave it too narrow or closed, since the structure was relaxed without one, which can move the bonds that set it.", "The undoped values hang on the overlap, and the coefficient above all on the assumption that electrons and holes have the same relaxation time.", "The highest power factor is sought among the dopings of 10¹⁷ to 10²¹ per cm³ that give the coefficient the carriers' own sign, and leave the Fermi level within 0.5 eV of the overlap. At 300 and 600 K it is still rising at one of those limits. At 300, 600 and 900 K its coefficient is under 100 μV/K in size, so the carriers' own conduction of heat would leave a poor thermoelectric."]}, "run_times": {"this_property": ["VASP, r²SCAN single point, 2 runs (6 atoms): 28 s (96 k-points, light settings) and 2.6 min (832 k-points) on 4 vCPUs (AMD EPYC).", "VASP, r²SCAN single point with band energies (6 atoms, 637 k-points, bands at 144 k-points): 2.8 min on 4 vCPUs (AMD EPYC).", "VASP, r²SCAN+SOC single point with band energies, 4 runs (6 atoms, 832 k-points): from 8.1 min (bands at 56 k-points) to 45 min (bands at 247 k-points) on 16 vCPUs (AMD EPYC), summing to 1.8 h.", "BoltzTraP2, band interpolation and Boltzmann transport (6 atoms, 10 bands, 793 irreducible k-points): 57 s on 4 vCPUs (Intel Xeon).", "BoltzTraP2, band interpolation and search for valleys (6 atoms, 10 bands, 793 irreducible k-points): 46 s on 4 vCPUs (Intel Xeon).", "Together these used 29 vCPU-hours."]}}